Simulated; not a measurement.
{"formula": "ZnTiN2", "space_group": "P3m1", "property": "large polarons", "method": {"name": "r²SCAN, by Fröhlich's model and Feynman's solution of it, from the band masses, the Born charges and the vibrations at Γ", "program": "dft", "known_error": "In our tests on six simple semiconductors and halides, the electrons' coupling lay within 20% of the value that follows from measurements in five (listed by Devreese, arXiv:cond-mat/0004497) and was half of it in CuCl (whose measured phonon we took from memory), and holes, edges of d or f bands and compounds of Pb, Bi or Po weren't tested."}, "notes": ["Masses are in electron masses, at the polar phonons' energy from each band edge, and α is the Fröhlich coupling. The model leaves out short-range forces, which can trap a carrier whatever its α.", "The remaining notes are on the crystal's structure and ground state.", "The gap in r²SCAN is typically 20 to 30% too narrow, by our tests."], "caution": "Some of these results are doubtful; see the notes after them.", "values": {"electron_frohlich_coupling": 1.96, "electron_polaron_binding_meV": 121, "electron_polaron_mass_m_e": 2.9, "hole_frohlich_coupling": 1.03, "hole_polaron_binding_meV": 61, "hole_polaron_mass_m_e": 0.62, "mean_longitudinal_polar_phonon_meV": 60}, "structure": {"cell": {"a": 3.065, "c": 5.201}, "sites": [["Zn", "1a", 0, 0, 0], ["Ti", "1b", "1/3", "2/3", 0.4513], ["N", "1a", 0, 0, 0.6289], ["N", "1c", "2/3", "1/3", 0.205]], "relaxed_in": "r²SCAN", "starting_structure": "a calculated one from the Alexandria database"}, "ground_state": {"method": "r²SCAN", "program": "dft", "energy_above_hull_meV_per_atom": 44, "magnetic_order": "none"}, "notes_on_the_results": {"notes": ["ε∞ is 10.74 and ε₀ is 201, and 1/ε∞ − 1/ε₀, as a mean over directions, is 0.0863. The longitudinal polar modes that screen most lie between 15 and 89 meV. One mean stands for them only roughly.", "Electrons, at L: the conductivity mass is 1.8, and α uses ⟨√m⟩² = 2.1. Summed over the polar modes, α is 1.96, and with a mean phonon of 60 meV the length √(ħ/2mω) is 5.5 Å. That is only a few atomic spacings, so the model's values are rough. The polaron is bound by 121 meV, and its mass is 2.9. With the band's anisotropy, the coupling is taken to add to the polaron's mass as α = 2.24 would in a round band. By direction and band, the masses run from about 1.2 to 5.7 or more, so one mass stands for them only roughly.", "Holes, at Γ: the conductivity mass is 0.50, and α uses ⟨√m⟩² = 0.55, over 2 bands. Summed over the polar modes, α is 1.03, and with a mean phonon of 58 meV the length √(ħ/2mω) is 10.9 Å. The polaron is bound by 60.9 meV, and its mass is 0.62. With the band's anisotropy, the coupling is taken to add to the polaron's mass as α = 1.14 would in a round band. By direction and band, the masses run from about 0.23 to 1.6 or more, so one mass stands for them only roughly.", "In this method a strain lowers the structure's energy, so it is mechanically unstable, and these values are for it undistorted.", "With so narrow a calculated gap, ε∞ and a light band's mass can be far off, and the polarons' values with them.", "The remaining notes are on the crystal's structure and ground state.", "The crystal lies 44 meV per atom above another structure of this formula, one from the Materials Project in space group Pna2_1."]}, "run_times": {"this_property": ["r²SCAN DFPT Γ-point phonons, permittivity and Born charges with their ground state (4 atoms, 375 k-points, further k-points of its own for the field's response): 26 s on 4 vCPUs (Intel Xeon).", "r²SCAN DFPT Γ-point phonons with their ground state (4 atoms, 1,536 k-points): 11 s on 16 vCPUs (AMD EPYC).", "r²SCAN single point with band energies, 2 runs (4 atoms, 243 k-points): 4 s (bands at 98 k-points) and 4 s (bands at 56 k-points) on 4 vCPUs (AMD EPYC).", "Together these used 5.2 vCPU-minutes."]}}